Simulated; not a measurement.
{"formula": "Bi3ScSe6", "space_group": "P2_1/m", "property": "effective masses", "method": {"name": "r²SCAN+rVV10 without spin–orbit coupling or phonons, as the bare bands' conductivity masses, averaged over each edge's carriers at 300 K", "program": "The DFT code and BoltzTraP2 26.3.1"}, "notes": ["A carrier's mass is the harmonic mean over directions.", "The distance to the next band is the least at one k-point, among the states within 0.1 eV of the edge.", "Spin–orbit coupling on its heavy atoms can change the masses markedly.", "Coordinates of k are in the reciprocal axes of the conventional cell.", "The remaining notes are on the crystal's structure and ground state.", "The ground state's band edges weren't searched for again with spin–orbit coupling, so its gap with that may be too wide. The ground state's two gaps alone don't show whether spin–orbit coupling has inverted the bands.", "Without spin–orbit coupling, the gap in r²SCAN+rVV10 of a compound of Pb, Bi or Po can be far wider than the real one, as it is in PbTe and Bi₂Te₃.", "With spin–orbit coupling a gap in r²SCAN+rVV10 is usually too narrow, unless the bands are inverted, so it needn't be nearer the real one than the gap without."], "caution": "Some of these results are doubtful; see the notes after them.", "structure": {"cell": {"a": 11.998, "b": 4.002, "c": 11.853, "beta": 106.01}, "sites": [["Bi", "2e", 0.018, 0.25, 0.3062], ["Bi", "2e", 0.4102, 0.25, 0.8518], ["Bi", "2e", 0.6626, 0.25, 0.5791], ["Sc", "2e", 0.8193, 0.25, 0.9659], ["Se", "2e", 0.0402, 0.25, 0.9043], ["Se", "2e", 0.2102, 0.25, 0.2216], ["Se", "2e", 0.3768, 0.25, 0.0726], ["Se", "2e", 0.4082, 0.25, 0.5886], ["Se", "2e", 0.7534, 0.25, 0.1869], ["Se", "2e", 0.8786, 0.25, 0.5279]], "relaxed_in": "r²SCAN+rVV10", "starting_structure": "a calculated one from the Alexandria database"}, "values": {"electron_mass_mₑ": 0.5, "electron_masses_by_direction_mₑ": {"at 3° from a": 0.23, "along b": 0.97, "at 3° from the normal to the ab plane": 1.7}, "electron_density_of_states_mass_mₑ": 0.85, "effective_density_of_conduction_states_at_300_K_per_cm3": 2e+19, "conduction_bottom_at": "zone-boundary point k = (0.5, 0, 0)", "distance_to_the_next_conduction_band_eV": 0.31, "hole_mass_mₑ": 0.95, "hole_masses_by_direction_mₑ": {"at 6° from the normal to the ab plane": 0.58, "along b": 1.2, "at 6° from a": 1.6}, "hole_density_of_states_mass_mₑ": 1.0, "effective_density_of_valence_states_at_300_K_per_cm3": 2.6e+19, "valence_top_at": "zone-boundary point k = (0, 0, 0.5)", "distance_to_the_next_valence_band_eV": 0.18}, "ground_state": {"method": "r²SCAN+rVV10", "program": "dft", "energy_above_hull_meV_per_atom": 85, "magnetic_order": "none"}, "notes_on_the_results": {"on_the_method": {"known_error": "Spin–orbit coupling takes much of this crystal's gap, so these masses can be far off, which our tests don't cover."}}, "run_times": {"this_property": ["r²SCAN+rVV10 single point with band energies, 6 runs (20 atoms, 18 k-points): from 21 s (bands at 30 k-points) to 95 s (bands at 267 k-points) on 16 vCPUs (AMD EPYC), summing to 6.5 min.", "BoltzTraP2, band interpolation and Boltzmann transport (20 atoms, 6 bands, 742 irreducible k-points): 18 s on 4 vCPUs (Intel Xeon).", "Together these used 1.8 vCPU-hours."]}}